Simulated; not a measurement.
{"formula": "Zr6AuZn5", "space_group": "Immm", "property": "electric field gradients and quadrupole couplings", "method": {"name": "r²SCAN", "program": "dft", "known_error": "These runs use's own PAW data, which differ from the ground state's."}, "notes": ["The gradients are for atoms at rest. Vzz is the tensor's principal value of largest size. A coupling is the size of eQVzz/h, for the isotope's tabulated quadrupole moment Q (Stone, IAEA, INDC(NDS)-0833, 2021). A site's number counts its element's sites in the structure's order.", "Spin–orbit coupling is left out, which can move the gradients at and beside Au. In our tests it moved some heavy elements' by next to nothing, and Bi's in Bi₂Se₃ by over half."], "caution": "Some of these results are doubtful; see the notes after them.", "structure": {"cell": {"a": 4.747, "b": 6.642, "c": 14.226}, "sites": [["Zr", "4g", 0, 0.2559, 0], ["Zr", "8l", 0, 0.2473, 0.3314], ["Au", "2b", 0, 0.5, 0.5], ["Zn", "2c", 0.5, 0.5, 0], ["Zn", "4i", 0, 0, 0.1654], ["Zn", "4j", 0.5, 0, 0.3326]], "relaxed_in": "r²SCAN", "starting_structure": "a calculated one from the Alexandria database"}, "values": {"sites": {"Zr1": {"Vzz_1e21_V_per_m2": 1.76, "asymmetry": 0.39, "isotope": "91Zr", "quadrupole_coupling_size_MHz": 7.5, "highest_NQR_line_MHz": 2.19}, "Zr2": {"Vzz_1e21_V_per_m2": -1.92, "asymmetry": 0.26, "isotope": "91Zr", "quadrupole_coupling_size_MHz": 8.17, "highest_NQR_line_MHz": 2.42}, "Au": {"Vzz_1e21_V_per_m2": 0.62, "asymmetry": 0.68, "Vzz_axis": "along c", "isotope": "197Au", "quadrupole_coupling_size_MHz": 8.25, "highest_NQR_line_MHz": 4.43}, "Zn1": {"Vzz_1e21_V_per_m2": 1.95, "asymmetry": 0.31, "isotope": "67Zn", "quadrupole_coupling_size_MHz": 5.76, "highest_NQR_line_MHz": 1.7}, "Zn2": {"Vzz_1e21_V_per_m2": -0.83, "asymmetry": 0.77, "isotope": "67Zn", "quadrupole_coupling_size_MHz": 2.44, "highest_NQR_line_MHz": 0.671}, "Zn3": {"Vzz_1e21_V_per_m2": 0.19, "asymmetry": 0.49, "isotope": "67Zn", "quadrupole_coupling_size_MHz": 0.561, "highest_NQR_line_MHz": 0.161}}}, "ground_state": {"method": "r²SCAN", "program": "dft", "energy_above_hull_meV_per_atom": 40, "magnetic_order": "none"}, "notes_on_the_results": {"notes": ["At Au, a coarser mesh of k-points changes the gradient by 16%.", "By Löwdin's projections in the DFT code, Au's d orbitals hold 9.53 electrons, and dxy + dx²−y² − (dxz + dyz)/2 − dz² is 0.00, with z along the axis of Vzz. These counts move charge from anions to cations, so they compare only between sites with like neighbours, and to about 0.03 electron. A positive imbalance makes Vzz more positive, but uneven p orbitals, which aren't counted, often outweigh it.", "The gradient at Au is less sure than the known error says. Those of linear gold(I) were 11 to 38% too small, and those of square-planar gold(III) up to 1.9 mm/s off, most of all where the measured one is near zero.", "At Zr1, Zr2, Zn1, Zn2 and Zn3, a coarser mesh of k-points may change the gradient by up to a quarter, or by 0.04 × 10²¹ V/m² where it is small."]}, "run_times": {"this_property": ["r²SCAN single point with electric field gradients (12 atoms, 1,024 k-points): 2.0 min on 4 vCPUs (Intel Xeon).", "r²SCAN single point with electric field gradients on a coarser k-mesh as a check (12 atoms, 432 k-points): 66 s on 4 vCPUs (Intel Xeon).", "r²SCAN single point (12 atoms, 432 k-points): 16 s on 16 vCPUs (AMD EPYC).", "Together these used 17 vCPU-minutes."]}}